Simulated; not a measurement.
{"formula": "Ir4Cu2B3", "space_group": "Amm2", "property": "relaxed structure and formation energy", "method": {"name": "r²SCAN", "program": "our DFT code", "known_error": "On alloys and other crystals with few anions or none in our tests, it missed measured formation enthalpies by 0.05 eV per atom and volumes by 1.5% on average. Its competing phases and elements may have used any of our builds. Put on one zero, their energies agreed within 0.13 meV per atom in nine of ten, but about one magnetic run in fifty ended in another state."}, "notes": ["A learned potential took the relaxation's first steps, and DFT finished it. No distortion of lower symmetry was looked for, except any that an order of spins or orbitals brings, so the crystal may be unstable against one.", "The values with spin–orbit coupling rest on a further run, with no atom moved. All the others leave it out. In our tests on six compounds, our DFT code and VASP differed by 0.01 eV per atom on average in the coupling's effect on the formation energy.", "The hull is built from a list of measured and predicted phases of these elements, in the same method. Most of those were relaxed by a learned potential and then loosely by DFT, which in a few left the potential's cell as it was.", "In our tests the cohesive energies of 22 transition metals missed by 0.4 eV per atom on average, and a compound carries its elements' errors in proportion.", "The states at the Fermi level are averaged over about 0.1 eV.", "A label such as Ir1 counts that element's sites, in the structure's order.", "The formation energy is relative to fcc Ir, fcc Cu and α-rhombohedral B.", "Our list of phases has no other structure of this formula, so none was compared.", "The relaxed crystal is itself among the listed phases, one from the Materials Project."], "values": {"formation_energy_eV_per_atom": -0.209, "energy_above_hull_meV_per_atom": 1, "cohesive_energy_eV_per_atom": 6.3, "band_gap_eV": 0.0, "states_at_fermi_level_per_eV_per_atom": 0.28, "unenhanced_sommerfeld_coefficient_mJ_per_K2_per_mol_of_atoms": 0.65, "density_g_per_cm3": 15.23, "volume_Å3_per_atom": 11.25, "magnetic_order": "none", "formation_energy_with_spin_orbit_eV_per_atom": -0.191, "band_gap_with_spin_orbit_eV": 0.0, "states_at_fermi_level_with_spin_orbit_per_eV_per_atom": 0.3, "dimensions_of_bonding": 3, "is_polar": true, "nearest_neighbours_Å": {"Ir–B": 2.11, "Cu–Cu": 2.44}, "neighbours": {"Ir1": "4 B (2 at 2.11 and 2 at 2.15 Å) and 8 Ir at 2.80 to 2.93 Å", "Ir2 and Ir4": "4 B at 2.17 to 2.19 Å, 4 Cu at 2.69 to 2.70 Å and 6 Ir at 2.80 to 2.96 Å", "Ir3": "6 B (4 at 2.23 and 2 at 2.24 Å) and 8 Ir at 2.80 to 2.96 Å [IrB₆ trigonal prism]", "Cu1 and Cu2": "8 Cu (4 at 2.44 and 4 at 2.80 to 2.83 Å), 1 B at 2.67 to 2.71 Å and 4 Ir at 2.69 to 2.70 Å", "B1 and B3": "6 Ir at 2.15 to 2.24 Å and 1 Cu at 2.67 to 2.71 Å", "B2": "6 Ir (2 at 2.11 and 4 at 2.23 Å) [BIr₆ trigonal prism]"}, "lowest_mixture_of_other_formulas": [{"formula": "IrCuB", "space_group": "Fdd2", "share_of_atoms": 0.667, "formation_energy_eV_per_atom": -0.214, "structure_is_from": "the Materials Project"}, {"formula": "Ir2B", "space_group": "P2_1/m", "share_of_atoms": 0.333, "formation_energy_eV_per_atom": -0.202, "structure_is_from": "our own calculations"}], "energy_above_that_mixture_meV_per_atom": 1}, "structure": {"cell": {"a": 2.802, "b": 2.834, "c": 25.49}, "sites": [["Ir", "2a", 0, 0, 0], ["Ir", "2a", 0, 0, 0.4004], ["Ir", "2b", 0.5, 0, 0.1009], ["Ir", "2b", 0.5, 0, 0.7027], ["Cu", "2a", 0, 0, 0.2742], ["Cu", "2b", 0.5, 0, 0.8298], ["B", "2a", 0, 0, 0.1693], ["B", "2a", 0, 0, 0.5613], ["B", "2b", 0.5, 0, 0.9362]], "relaxed_in": "r²SCAN", "before_relaxation": {"source": "a calculated one from the Materials Project", "space_group": "Amm2", "cell": {"a": 2.808, "b": 2.84, "c": 25.519}, "sites": [["Ir", "2a", 0, 0, 0], ["Ir", "2a", 0, 0, 0.4003], ["Ir", "2b", 0.5, 0, 0.101], ["Ir", "2b", 0.5, 0, 0.7029], ["Cu", "2a", 0, 0, 0.2744], ["Cu", "2b", 0.5, 0, 0.8298], ["B", "2a", 0, 0, 0.1693], ["B", "2a", 0, 0, 0.5612], ["B", "2b", 0.5, 0, 0.9362]]}}, "notes_on_the_results": {"notes": ["No lower state came from starting with parallel spins."]}, "run_times": {"relaxation_and_ground_state": ["The learned potential PET-MAD, first guess at the structure, which DFT may not use (9 atoms): 10 s on 4 vCPUs (AMD EPYC).", "Our DFT code, r²SCAN single point, 5 runs (9 atoms): from 7 s (320 k-points, light settings) to 33 s (320 k-points, spin-polarised, light settings) on 4 vCPUs, summing to 95 s.", "Our DFT code, r²SCAN relaxation (9 atoms, 360 k-points, 6 steps): 29 s on 4 vCPUs (Intel Xeon Platinum 8488C).", "Our DFT code, r²SCAN single point with band energies (9 atoms, 440 k-points, bands at 356 k-points): 32 s on 4 vCPUs (Intel Xeon 6975P-C).", "Our DFT code, r²SCAN single point with density of states (9 atoms, 180 k-points, 1,440-point k-mesh for the density of states): 32 s on 4 vCPUs (Intel Xeon 6975P-C).", "Our DFT code, r²SCAN+SOC single point with density of states (9 atoms, 180 k-points, 1,440-point k-mesh for the density of states): 2.2 min on 4 vCPUs (Intel Xeon 6975P-C).", "Together these used 22 vCPU-minutes."]}}